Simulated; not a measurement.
{"formula": "FrRbH2Cl4", "space_group": "I422", "property": "spin–orbit splittings at the band edges", "method": {"name": "r²SCAN with spin–orbit coupling", "program": "dft", "known_error": "In our tests on 11 semiconductors with no atom heavier than tellurium, r²SCAN's split-off energies were typically 5% under the measured ones (in Carrier and Wei, arXiv:cond-mat/0403409), while its gaps are usually too narrow, and its spin splittings have had only one test against measurement (Sakano et al., arXiv:1205.3005)."}, "notes": ["The bands, and so the gap, were made self-consistent with spin–orbit coupling, with no atom moved.", "Coordinates of k are in the reciprocal axes of the conventional cell.", "The remaining notes are on the crystal's structure and ground state.", "Nearly all the compounds of Fr from which the hull is built are copies of like elements' compounds, so a missing competing phase is likelier than usual.", "The gap of a halide in r²SCAN+rVV10 is typically 25 to 35% too narrow, by our tests.", "With spin–orbit coupling a gap in r²SCAN+rVV10 is usually too narrow, so it needn't be nearer the real one than the gap without."], "caution": "Some of these results are doubtful; see the notes after them.", "structure": {"cell": {"a": 7.233, "c": 8.687}, "sites": [["Fr", "2a", 0, 0, 0], ["Rb", "2b", 0, 0, 0.5], ["H", "4d", 0, 0.5, 0.25], ["Cl", "8j", 0.1521, 0.6521, 0.25]], "relaxed_in": "r²SCAN+rVV10", "starting_structure": "a guess, made by putting other elements into another crystal's structure, with its cell estimated from like compounds, by learned potentials and a fit to DFT's volumes"}, "values": {"r²SCAN_gap_without_the_coupling_eV": 5.95, "r²SCAN_gap_with_the_coupling_eV": 5.8, "valence_top_at": "near k = (0, 0, 0.17)", "conduction_bottom_at": "Γ", "valence_spin_splitting_meV": 72, "valence_spin_splitting_coefficient_α_eV_Å": 0.34, "conduction_spin_splitting_meV": 0, "conduction_spin_splitting_coefficient_α_eV_Å": "under 0.05"}, "ground_state": {"method": "r²SCAN+rVV10", "program": "dft", "energy_above_hull_meV_per_atom": 12, "magnetic_order": "none"}, "notes_on_the_results": {"notes": ["Without the coupling, the valence edge at Γ has three levels within 147 meV. With it, the second pair of levels there lies 55 meV lower than the first, and the third 262 meV lower. The closest fit to one threefold level has a split-off energy of 191 meV. That doesn't count as a value, since without the coupling another level lies only 70 meV beyond them, and may be among those pairs.", "Without the coupling, the conduction edge isn't a threefold level that lies clear of the other bands, so it gets no split-off energy.", "Spins at the valence edge: the band's two branches lie 72 meV apart. The edge lies 0.121 Å⁻¹ from Γ, where time reversal makes them meet, and 24 meV higher than the band there. Near Γ they part by 2αk, with a linear coefficient α of 0.34 eV Å along [0 0 1] and 0.06 across it. The spins keep mostly to one axis, along [0 0 1]. Their component along it makes up 100% of their squared length, with each direction of k weighted by its splitting squared. But the spin–orbit field that splits the branches keeps less to one axis than the spins do, since they follow it more fully along some axes than along others. The field's share, which is the largest α² over the sum of α² along α's three principal axes, is 95%, and counts as the overall share. Rashba's pattern makes up 0% of the spins' squared length, with the same weights.", "Spins at the conduction edge: the band's two branches lie within 1 meV of each other. Near Γ they have no splitting that is linear in k, or one with a coefficient under 0.05 eV Å."]}, "run_times": {"this_property": ["r²SCAN single point, 2 runs (8 atoms): 6 s (75 k-points) and 9 s (192 k-points) on 4 vCPUs (AMD EPYC).", "r²SCAN single point with band energies, 2 runs (8 atoms, 75 k-points): 6 s (bands at 3 k-points) and 9 s (bands at 34 k-points) on 4 vCPUs (AMD EPYC).", "r²SCAN+SOC single point with band energies (8 atoms, 75 k-points, with a search for the band edges over many further k-points): 52 s on 16 vCPUs (Intel Xeon).", "Together these used 16 vCPU-minutes."]}}